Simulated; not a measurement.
{"defect": "Al in place of Ga", "place": "2.2 Å into the amorphous InGaZnO₄ from interface 1, amorphous InGaZnO₄ under amorphous Al₂O₃", "stack": "amorphous Al₂O₃ on amorphous InGaZnO₄", "series": ["Al on the Ga site of amorphous InGaZnO₄ in a stack of amorphous Al₂O₃ on amorphous InGaZnO₄, by its depth at interface 1, amorphous InGaZnO₄ under amorphous Al₂O₃"], "model": "The clean cell has 270 atoms and is 11.0 × 11.0 Å in the plane. It repeats 14 Å of amorphous InGaZnO₄ and 11 Å of amorphous Al₂O₃, with no vacuum. The periodic stack has 14 Å of amorphous InGaZnO₄ and 11 Å of amorphous Al₂O₃, with two abrupt interfaces and no hydrogen. Both glasses were melted and quenched together, with walls to keep their cations from mixing, on the learned potential NEP89, and then annealed on the learned potential PET-MAD, while a restraint kept the layers from polarising along the normal. This one was chosen from 8 that r²SCAN relaxed, by their energies, gaps, built-in fields and odd coordinations. r²SCAN aged it by keeping whichever of 630 local disturbances lowered it, and relaxed its atoms and its period at a fixed area. The disorder of so small a cell leaves a built-in field of about 0.4 V/nm in the amorphous InGaZnO₄, in r²SCAN. It is one model of many possible local structures.", "method": "Plane-wave PAW DFT in our DFT code, with waves that fade out about a cutoff of 510 eV and end at 561, the one k-point (¼, ¼, ¼) and 0.01 eV of Gaussian smearing. The meta-GGA r²SCAN and the screened hybrid HSE06 each relaxed all the atoms, at a fixed lattice. The learned potential PET-MAD, which knows no charge, relaxed 44 starts near this site and proposed 11 forms. Rough neutral single points, and then the relaxed states' orbitals, suggested which charges could be stable with the Fermi level between about 0.0 and 2.9 eV on HSE06's scale below. No charge past ±4 was tried, nor past ±2 in a cell that differs from the clean one only by an O atom or an added H. r²SCAN relaxed the likeliest forms, and some that were built by rule, with the charge +2, +1, 0 or −1. In each charge that it held, it also relaxed any new form among the lowest two that another learned potential found from those forms and 32 or more distortions. That search had two rounds, whose starts and forms are counted together, repeats included. The second had more and other distortions, and handed up to twice as many forms to r²SCAN. HSE06 relaxed the lowest of them and further starts, with the charge +2, +1, 0 or −1. Each charge's lowest state was then solved again, in every functional, with a free spin and a search for lower electronic states. A charge counts only if it stays at the defect. Its periodic images are removed by this study's own solution of Komsa and Pasquarello's model, with a Gaussian charge and a fitted dipole between layers of calculated permittivity, lined up at the far atoms. As a check, HSE06 relaxed each state again in a cell of twice the area, without that search. A layer's band edges are calculated apart, in the same functional on a k-mesh, and lined up by the potential at its inner atoms. They are the bulk material's, and lack a thin layer's confinement, though a monolayer's are those of the lone sheet. A crystal's have r²SCAN's shift from spin–orbit coupling, which nothing else has, and a glass's lie in the tails of its bands. No energy has vibrations or temperature.", "known_errors": "Against 10 measured levels of dangling bonds at Si and SiC under SiO₂, HSE06 was 0.58 eV off on average (28% of the gap). That failed our check, as it did no better between like cases than predicting no change. On Si its +1/0 levels were on average 0.31 eV too low (28%), and its 0/−1 levels 0.13 eV too high (12%). On SiC those of a C adatom over a second-layer C, which may not be the measured centre, were 2.01 eV too high (62%). Against 46 measured levels of main-group defects in bulk crystals, placed in the middle of such stacks' channels, HSE06 gave a value for 43, and was 0.13 eV off on average (7% of the gap). That missed our marks, but beat predicting no change between like cases. Against 24 measured levels of transition metals placed likewise, HSE06 was 0.18 eV off on average (13% of the gap). That passed our check. Against 9 measured levels in insulators, which are less surely assigned, HSE06 gave a value for 7, and was 0.54 eV off on average (8% of the insulator's calculated gap), mostly too low. That missed our marks, but beat predicting no change between like cases. Against 36 measured valence offsets at insulators, HSE06 was 0.73 eV off on average (36% of their size), mostly too low. That missed our marks, but beat predicting no change between like cases. HSE06's isotropic hyperfine couplings were a median of 22% from 9 measured ones. That missed our marks, but beat predicting no change between like cases. This stack's HSE06 barrier for holes from amorphous InGaZnO₄ into amorphous Al₂O₃, as a mean over its interfaces, is 1.21 eV (127%) under one laboratory's measurement, and has the opposite sign, so which side's band edge is the higher is probably wrong here. A 4×4 k-mesh moved r²SCAN's formation energies of seven defects by up to 0.03 eV (about 1%) in a stack on Si that is 12 Å wide, and a Si vacancy's by 0.18 eV (about 5%) in one of 11 Å. The search for forms had one round unless the method says two, and it can miss a lower one, above all in a glass. After one round, a harder search put some charge over 0.1 eV lower in r²SCAN in 18 of 70 random defects, by 0.55 eV on average (19% of those formation energies) and up to 1.3. After two, a third round did so in 8 of 50 others, by 0.47 eV on average (23% of those formation energies) and up to 1.0. A state with fewer than two unpaired electrons had our DFT code's light search for lower electronic states, and its standard one lowered none of 180 such states. In 139 defects, VASP's r²SCAN levels on the same structures differed by 0.02 eV on average (0.8% of the first layer's HSE06 gap).", "notes": ["In HSE06 these atoms have left their sites in the clean stack, by up to 1.8 Å: in charge +2, O138 and O266; in charge +1, O266. The energies and levels of such a charge include that rearrangement.", "In HSE06's charge +2 the stack's own anions have bonded to each other (O104–O138), which takes two holes. A level that makes such a bond may be the stack's own, and the search reaches it beside only some defects.", "In HSE06 the valence band of amorphous Al₂O₃ reaches into the gap of amorphous InGaZnO₄, to 0.41 eV, so a level or a Fermi level under that lies in that band."], "conventions": "Edges, levels and orbitals count from each functional's own valence edge of amorphous InGaZnO₄, where that layer comes nearest to the defect. A formation energy has the Fermi level there, and exchanges atoms with fcc Al and α-Ga. A solid element has its r²SCAN structure, a dense k-mesh, and no spin unless it's Cr, Mn, Fe, Co or Ni. A hybrid's energy for a metal is a doubtful zero, as the program often warned there of an unstable state, and its search lowered Co and Ni by 0.1 to 0.3 eV an atom. Atoms keep their numbers in the clean stack. The near atoms' places count from the defect's centre, with z across the layers. Each is at its periodic image nearest that, so a bond may cross the cell's edge. An IAO charge is an atom's charge in our DFT code's intrinsic atomic orbitals. A distortion includes any shift of whole layers against each other, which so small a cell can exaggerate.", "the_site_in_the_clean_stack_in_HSE06": {"atoms": [{"atom": "Ga3", "bonds_angstrom": ["O 1.816", "O 1.919", "O 1.928", "O 2.001", "O 2.030"], "iao_charge": 0.99}]}, "band_edges_eV": {"HSE06": {"amorphous InGaZnO₄": {"valence": 0.0, "conduction": 2.62}, "amorphous Al₂O₃": {"valence": 0.41, "conduction": 5.85}}, "HISS": {"amorphous InGaZnO₄": {"valence": 0.0, "conduction": 3.55}, "amorphous Al₂O₃": {"valence": 0.34, "conduction": 6.85}}, "TASK": {"amorphous InGaZnO₄": {"valence": 0.0, "conduction": 2.47}, "amorphous Al₂O₃": {"valence": 0.31, "conduction": 6.43}}, "r²SCAN": {"amorphous InGaZnO₄": {"valence": 0.0, "conduction": 1.51}, "amorphous Al₂O₃": {"valence": 0.38, "conduction": 4.75}}}, "lowest held charges as the Fermi level rises through the gap of amorphous InGaZnO₄": {"HSE06": ["+2", "0"], "HISS": ["+2", "0"], "TASK": ["+2", "0"], "r²SCAN": ["+2", "0"]}, "charge_transition_levels": [{"charges": "+2/+1", "eV": {"HSE06": 1.88, "HISS": 2.42, "TASK": 0.99, "r²SCAN": 0.86}, "against amorphous InGaZnO₄": {"in the gap": ["HSE06", "HISS", "TASK", "r²SCAN"]}, "in_HSE06": {"both_charges_can_be_the_lowest": false, "mass_weighted_distortion_angstrom_root_u": 12.3, "note": "The two charges differ in their bonds, so the distortion and any relaxation energy include that rebonding, which may have a barrier.", "from the edges of amorphous InGaZnO₄, eV": {"over_valence": 1.88, "under_conduction": 0.74}, "from the edges of amorphous Al₂O₃, eV": {"over_valence": 1.47, "under_conduction": 3.96}, "eV in a cell of twice the area": 1.85}}, {"charges": "+2/0", "eV": {"HSE06": 1.39, "HISS": 1.9, "TASK": 0.34, "r²SCAN": 0.44}, "against amorphous InGaZnO₄": {"in the gap": ["HSE06", "HISS", "TASK", "r²SCAN"]}, "in_HSE06": {"both_charges_can_be_the_lowest": true, "mass_weighted_distortion_angstrom_root_u": 15.7, "note": "The two charges differ in their bonds, so the distortion and any relaxation energy include that rebonding, which may have a barrier.", "from the edges of amorphous InGaZnO₄, eV": {"over_valence": 1.39, "under_conduction": 1.24}, "from the edges of amorphous Al₂O₃, eV": {"over_valence": 0.98, "under_conduction": 4.46}, "eV in a cell of twice the area": 1.34}}, {"charges": "+1/0", "eV": {"HSE06": 0.89, "HISS": 1.39, "TASK": -0.32, "r²SCAN": 0.03}, "against amorphous InGaZnO₄": {"in the gap": ["HSE06", "HISS", "r²SCAN"], "under the valence edge": ["TASK"]}, "in_HSE06": {"both_charges_can_be_the_lowest": false, "mass_weighted_distortion_angstrom_root_u": 11.0, "note": "The two charges differ in their bonds, so the distortion and any relaxation energy include that rebonding, which may have a barrier.", "from the edges of amorphous InGaZnO₄, eV": {"over_valence": 0.89, "under_conduction": 1.73}, "from the edges of amorphous Al₂O₃, eV": {"over_valence": 0.48, "under_conduction": 4.96}, "at the fixed atoms of charge +1": {"vertical_level_eV": 3.13, "relaxation_energy_eV": 2.24}, "eV in a cell of twice the area": 0.83}}], "U = E(q+1) + E(q−1) − 2E(q), in eV, by q": {"+1": {"HSE06": -1.0, "HISS": -1.03, "TASK": -1.31, "r²SCAN": -0.83}}, "charge_states": [{"charge": "+2", "formation_energy_eV": {"HSE06": -5.65, "HISS": -6.87, "r²SCAN": -3.77}, "in_HSE06": {"net_spin_moment_mu_B": 0, "atoms": [{"atom": "Al271", "bonds_angstrom": {"O268": 1.724, "O266": 1.77, "O103": 1.801, "O74": 1.832}, "bond_angles_degrees": [91.7, 108.7, 110.0, 112.0, 114.6, 117.2], "iao_charge": 1.24}, {"atom": "Ga6", "bonds_angstrom": {"O224": 1.815, "O103": 1.853, "O85": 1.891, "O258": 1.932}, "bond_angles_degrees": [85.8, 93.3, 107.1, 115.3, 122.8, 128.9], "iao_charge": 1.1, "iao_charge_in_the_clean_stack": 1.07}, {"atom": "O266", "bonds_angstrom": {"Al271": 1.77, "Ga14": 1.932, "Zn59": 2.182}, "bond_angles_degrees": [86.8, 117.5, 152.0], "iao_charge": -0.94, "iao_charge_in_the_clean_stack": -1.01}, {"atom": "Ga14", "bonds_angstrom": {"O84": 1.854, "O264": 1.861, "O260": 1.888, "O266": 1.932}, "bond_angles_degrees": [91.0, 98.3, 106.9, 113.4, 116.4, 130.7], "iao_charge": 1.1, "iao_charge_in_the_clean_stack": 1.07}, {"atom": "O138", "bonds_angstrom": {"O104": 1.447, "Zn44": 2.155, "In38": 2.163}, "bond_angles_degrees": [93.2, 103.7, 133.6], "iao_charge": -0.53, "iao_charge_in_the_clean_stack": -0.88}, {"atom": "In38", "bonds_angstrom": {"O224": 2.038, "O110": 2.074, "O138": 2.163, "O132": 2.203, "O241": 2.312}, "iao_charge": 1.19, "iao_charge_in_the_clean_stack": 1.19}, {"atom": "O104", "bonds_angstrom": {"O138": 1.447, "Ga10": 1.966, "Zn43": 2.153, "In29": 2.357}, "bond_angles_degrees": [90.0, 102.8, 106.7, 116.8, 118.7, 120.1], "iao_charge": -0.5, "iao_charge_in_the_clean_stack": -0.94}, {"atom": "In39", "bonds_angstrom": {"O218": 2.051, "O102": 2.06, "O70": 2.099, "O261": 2.137}, "bond_angles_degrees": [79.6, 85.6, 99.5, 111.3, 132.8, 135.7], "iao_charge": 1.27, "iao_charge_in_the_clean_stack": 1.25}], "new_bonds_angstrom": {"Ga6–O258": 1.93, "Ga14–O266": 1.93, "Zn47–O240": 2.22, "O74–Al271": 1.83, "O103–Al271": 1.8, "O104–O138": 1.45, "O266–Al271": 1.77, "O268–Al271": 1.72}, "broken_bonds_angstrom": {"Ga6–O266": 3.66, "Ga14–O138": 3.49, "In38–O104": 2.87, "In39–O72": 2.84, "Zn47–O266": 3.94}, "largest_move_of_a_host_atom_angstrom": {"within 5 Å": 1.81, "beyond": 0.43}, "included_correction_for_periodic_images_eV": 0.23, "near_atoms_angstrom": {"Al271": [-0.09, -0.04, 0.06], "O266": [1.66, -0.11, 0.25], "O74": [-0.64, 1.7, -0.09], "O103": [-0.83, -1.09, -1.21], "O268": [-0.98, -0.25, 1.53], "Ga12": [-1.9, 1.57, 1.35], "Zn44": [0.87, 2.84, 0.41], "Zn41": [-1.92, 0.11, -2.38], "O132": [0.05, 0.83, -2.97], "Ga14": [2.42, 0.7, 1.83], "Ga6": [0.11, -2.35, -2.2], "In38": [2.14, 0.39, -2.44], "O138": [2.04, 2.22, -1.29], "Al180": [-0.62, -0.04, 3.37], "O224": [1.68, -1.58, -2.69], "O260": [1.46, 0.04, 3.31], "Zn47": [-0.31, -3.09, 1.92], "Zn59": [3.59, -1.09, -0.02], "O264": [1.99, 2.5, 2.01], "Ga10": [-0.39, 2.69, -2.89], "O104": [1.39, 3.15, -2.18], "O84": [4.14, 0.33, 1.24], "O85": [0.21, -4.17, -1.7], "O241": [4.2, -0.47, -1.83], "O258": [-0.26, -3.01, -3.97], "O110": [2.83, 1.27, -4.19], "Zn43": [1.77, 5.12, -1.41], "O102": [-5.42, 1.88, -0.7], "In29": [2.22, 3.28, -4.39], "In39": [5.02, 3.54, -1.79], "O70": [3.74, 5.15, -1.38], "O218": [-4.34, 4.58, -2.46], "O261": [4.21, 3.89, -3.74]}}, "change of HSE06's formation energy in a cell of twice the area, eV": 0.1, "higher_forms_without_the_electronic_search": {"r²SCAN": [{"eV_higher": 0.45, "net_spin_moment_mu_B": 0, "new_bonds_angstrom": {"Ga6–O258": 1.93, "Ga14–O266": 2.11, "O74–Al271": 1.85, "O103–Al271": 1.78, "O138–O266": 1.52, "O138–Al271": 1.92, "Al146–O213": 2.16, "O266–Al271": 1.95, "O268–Al271": 1.73}, "broken_bonds_angstrom": {"Ga6–O266": 3.72, "Ga14–O138": 2.78, "In40–O103": 2.82, "Zn44–O138": 2.4, "Zn47–O266": 3.63}}]}}, {"charge": "+1", "formation_energy_eV": {"HSE06": -3.77, "HISS": -4.45, "r²SCAN": -2.91}, "in_HSE06": {"net_spin_moment_mu_B": 1, "atoms": [{"atom": "Al271", "bonds_angstrom": {"O268": 1.769, "O103": 1.804, "O74": 1.871, "O138": 1.879, "O266": 1.895}, "iao_charge": 1.18}, {"atom": "O138", "bonds_angstrom": {"Al271": 1.879, "In38": 2.097, "Zn44": 2.195}, "bond_angles_degrees": [87.7, 111.1, 135.8], "iao_charge": -0.72, "iao_charge_in_the_clean_stack": -0.88}, {"atom": "O266", "bonds_angstrom": {"Al271": 1.895, "Ga14": 1.946, "Zn59": 2.11}, "bond_angles_degrees": [89.6, 107.6, 139.7], "iao_charge": -0.78, "iao_charge_in_the_clean_stack": -1.01}, {"atom": "Ga6", "bonds_angstrom": {"O224": 1.824, "O103": 1.832, "O85": 1.875, "O258": 1.936}, "bond_angles_degrees": [85.5, 93.3, 107.5, 118.7, 119.9, 129.3], "iao_charge": 1.09, "iao_charge_in_the_clean_stack": 1.07}, {"atom": "Ga14", "bonds_angstrom": {"O84": 1.844, "O264": 1.869, "O260": 1.894, "O266": 1.946}, "bond_angles_degrees": [91.6, 94.3, 96.2, 116.5, 124.4, 135.0], "iao_charge": 1.11, "iao_charge_in_the_clean_stack": 1.07}, {"atom": "In40", "bonds_angstrom": {"O90": 2.095, "O130": 2.109, "O105": 2.128, "O246": 2.144, "O78": 2.191}, "iao_charge": 1.3, "iao_charge_in_the_clean_stack": 1.29}, {"atom": "O103", "bonds_angstrom": {"Al271": 1.804, "Ga6": 1.832, "Zn41": 2.005}, "bond_angles_degrees": [107.7, 111.3, 125.3], "iao_charge": -0.92, "iao_charge_in_the_clean_stack": -0.89}, {"atom": "Zn47", "bonds_angstrom": {"O246": 1.86, "O216": 1.973, "O226": 1.996}, "bond_angles_degrees": [93.4, 121.3, 130.9], "iao_charge": 1.54, "iao_charge_in_the_clean_stack": 1.54}], "new_bonds_angstrom": {"Ga6–O258": 1.94, "Ga14–O266": 1.95, "O74–Al271": 1.87, "O103–Al271": 1.8, "O138–Al271": 1.88, "O266–Al271": 1.9, "O268–Al271": 1.77}, "broken_bonds_angstrom": {"Ga6–O266": 3.62, "Ga14–O138": 2.67, "In40–O103": 2.94, "Zn47–O266": 2.76}, "largest_move_of_a_host_atom_angstrom": {"within 5 Å": 1.26, "beyond": 0.19}, "hirshfeld_spins": {"O138": 0.5, "O266": 0.43}, "hyperfine_couplings_MHz": [{"atom": "O138", "isotope": "O-17", "isotropic": -71.0, "principal_values": [-249.6, 16.9, 19.7]}, {"atom": "O266", "isotope": "O-17", "isotropic": -55.7, "principal_values": [-210.2, 21.1, 22.1]}, {"atom": "Al271", "isotope": "Al-27", "isotropic": -34.7, "principal_values": [-35.9, -34.7, -33.5]}, {"atom": "O104", "isotope": "O-17", "isotropic": -14.6, "principal_values": [-27.1, -8.5, -8.3]}], "localised_orbitals": [{"eV": 2.78, "spin": "down", "filling": 0.0, "share_on_the_near_atoms": 0.85, "largest_shares": {"O138": 0.41, "O266": 0.36}}], "included_correction_for_periodic_images_eV": 0.05, "near_atoms_angstrom": {"Al271": [0.08, 0.09, 0.03], "O103": [-0.67, -0.99, -1.21], "O268": [-0.8, -0.29, 1.51], "O74": [-0.78, 1.74, -0.04], "O266": [1.71, -0.65, 0.68], "O138": [1.6, 1.03, -0.56], "Ga12": [-1.95, 1.54, 1.37], "Zn44": [0.79, 2.79, 0.48], "Zn47": [-0.1, -2.52, 1.6], "Zn41": [-1.87, 0.15, -2.35], "Ga6": [0.21, -2.24, -2.21], "Ga14": [2.48, 0.63, 1.92], "O132": [-0.02, 0.81, -3.13], "In38": [2.07, 0.55, -2.55], "Al180": [-0.59, -0.06, 3.37], "O246": [-1.47, -3.13, 0.5], "O224": [1.78, -1.49, -2.77], "O260": [1.47, 0.02, 3.4], "O264": [1.95, 2.42, 2.05], "Zn59": [3.64, -1.13, 0.0], "In40": [-3.21, -2.2, -0.34], "O90": [-3.6, -0.52, -1.52], "O226": [-0.12, -1.86, 3.48], "O216": [1.55, -3.57, 1.86], "O85": [0.21, -4.03, -1.68], "O84": [4.18, 0.32, 1.28], "O105": [-3.82, -1.89, 1.67], "O78": [-2.59, -3.51, -1.99], "O258": [-0.22, -2.92, -3.97], "O130": [-4.32, -3.87, 0.3]}}, "change of HSE06's formation energy in a cell of twice the area, eV": 0.06}, {"charge": "0", "formation_energy_eV": {"HSE06": -2.88, "HISS": -3.06, "r²SCAN": -2.89}, "in_HSE06": {"net_spin_moment_mu_B": 0, "atoms": [{"atom": "Al271", "bonds_angstrom": {"O268": 1.743, "O103": 1.841, "O138": 1.859, "O266": 1.935, "O74": 1.95}, "iao_charge": 1.17}], "new_bonds_angstrom": {"O74–Al271": 1.95, "O103–Al271": 1.84, "O138–Al271": 1.86, "O266–Al271": 1.94, "O268–Al271": 1.74}, "largest_move_of_a_host_atom_angstrom": {"within 5 Å": 0.11, "beyond": 0.03}, "included_correction_for_periodic_images_eV": 0.0, "near_atoms_angstrom": {"Al271": [0.0, 0.0, 0.0], "O268": [-0.86, -0.18, 1.51], "O103": [-0.97, -1.01, -1.19], "O138": [1.6, 0.94, -0.05], "O266": [1.18, -1.53, 0.04], "O74": [-0.84, 1.75, -0.16], "Ga6": [0.46, -2.2, -1.61], "Ga12": [-1.94, 1.56, 1.33], "Zn44": [0.74, 2.79, 0.39], "Zn47": [0.11, -2.58, 1.44], "Zn41": [-1.97, 0.1, -2.4], "O132": [-0.03, 0.82, -3.0], "Ga14": [2.43, 0.9, 1.75], "In38": [2.05, 0.62, -2.37], "Al180": [-0.57, -0.03, 3.32], "O224": [1.68, -1.41, -2.72], "Zn59": [3.29, -1.25, -0.03]}}, "change of HSE06's formation energy in a cell of twice the area, eV": 0.0, "higher_forms_without_the_electronic_search": {"r²SCAN": [{"eV_higher": 0.33, "net_spin_moment_mu_B": 0, "new_bonds_angstrom": {"Ga6–O258": 1.95, "Ga14–O266": 2.08, "O74–Al271": 1.95, "O103–Al271": 1.83, "O138–Al271": 1.88, "O266–Al271": 1.89, "O268–Al271": 1.78}, "broken_bonds_angstrom": {"Ga6–O266": 3.37}}, {"eV_higher": 0.51, "net_spin_moment_mu_B": 0, "new_bonds_angstrom": {"Ga14–O268": 2.08, "O74–Al271": 1.92, "O103–Al271": 1.83, "O138–Al271": 1.83, "O266–Al271": 1.97, "O268–Al271": 1.74}, "broken_bonds_angstrom": {"Ga12–O268": 3.01}}, {"eV_higher": 0.91, "net_spin_moment_mu_B": 0, "new_bonds_angstrom": {"Ga6–O258": 1.92, "Ga14–O266": 2.18, "In38–O266": 2.11, "In39–O117": 2.29, "In40–O268": 2.19, "Zn47–O138": 2.12, "O74–Al271": 1.86, "O103–Al271": 1.82, "O138–Al180": 1.97, "O138–Al271": 1.79, "O266–Al271": 1.93, "O268–Al271": 1.85}, "broken_bonds_angstrom": {"Ga6–O266": 3.45, "In38–O138": 4.45, "In39–O72": 3.1, "Zn44–O138": 3.53, "Zn47–O266": 3.7, "Al180–O268": 3.24}}, {"eV_higher": 1.14, "net_spin_moment_mu_B": 0, "new_bonds_angstrom": {"Ga6–O258": 2.14, "Zn47–O240": 2.01, "Zn53–O74": 2.22, "O103–Al271": 1.78, "O246–Al271": 1.87, "O266–Al271": 1.75, "O268–Al271": 1.73}, "broken_bonds_angstrom": {"In40–O246": 2.51, "Zn44–O264": 2.44, "Zn47–O266": 3.34}}]}}], "to_add_to_HSE06's_formation_energies_eV": {"with Al from amorphous Al₂O₃ that is in equilibrium with the element O": 7.49}, "charges_tried_and_not_held": {"HSE06": {"−1": "an electron lay in the stack's own empty states, wholly or in part"}, "r²SCAN": {"−1": "an electron lay in the stack's own empty states, wholly or in part"}}, "agreement_of_the_functionals": {"formation_energies_of_one_sign": "3 of 3"}, "run_times": ["r²SCAN relaxation in our DFT code, 21 runs (270 atoms): 71 to 814 s each on 16 vCPUs (AMD EPYC, Intel Xeon).", "search of the defect's forms with the learned potential PET-MAD, 2 runs (270 atoms): 154 to 193 s each on 16 vCPUs (AMD EPYC, Intel Xeon).", "r²SCAN single point with a search for lower states in our DFT code, 4 runs (270 atoms): 135 to 285 s each on 16 vCPUs (AMD EPYC).", "r²SCAN rough single points on the proposed forms in our DFT code, 4 runs (270 atoms): 42 to 169 s each on 16 vCPUs (AMD EPYC).", "relaxations with a learned potential, and not DFT, 4 runs (270 atoms): 6 to 16 s each on one shared H100.", "HSE06 relaxation in our DFT code, 3 runs (270 atoms): 18 to 21 s each on one H200.", "HSE06 single point with a search for lower states in our DFT code, 4 runs (270 atoms): 33 to 42 s each on one H200.", "HSE06 relaxation in our DFT code, 3 runs (270 atoms): 33 to 35 s each on one H100.", "HISS single point with a search for lower states in our DFT code, 2 runs (270 atoms): 51 s each on one H200.", "HISS single point with a search for lower states in our DFT code, 2 runs (270 atoms): 56 to 63 s each on one H100.", "TASK single point with a search for lower states in our DFT code, 4 runs (270 atoms): 129 to 269 s each on 16 vCPUs (AMD EPYC).", "HSE06 single point with a search for lower states in our DFT code (270 atoms): 2,087 s on 32 vCPUs (AMD EPYC).", "HSE06 relaxation in our DFT code, 4 runs (540 atoms): 555 to 3,268 s each on 60 vCPUs (AMD EPYC, Intel Xeon)."]}